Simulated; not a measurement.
{"formula": "AgPbBiF6", "space_group": "P-31c", "property": "relaxed structure and formation energy", "method": {"name": "r²SCAN", "program": "dft", "known_error": "On oxides and halides in our tests, it missed measured formation enthalpies by 0.07 eV per atom and volumes by 1% on average. Its competing phases and elements may have used any of our builds. Put on one zero, their energies agreed within 0.13 meV per atom in nine of ten, but about one magnetic run in fifty ended in another state."}, "notes": ["A learned potential took the relaxation's first steps, and DFT finished it. No distortion of lower symmetry was looked for, except any that an order of spins or orbitals brings, so the crystal may be unstable against one.", "The values with spin–orbit coupling rest on a further run, with no atom moved. All the others leave it out. In our tests on four compounds of Pb, formation energies lay 0.12 eV per atom below measured enthalpies on average without the coupling, and 0.03 below with it.", "The hull is built from a list of measured and predicted phases of these elements, in the same method. Most of those were relaxed by a learned potential and then loosely by DFT, which in a few left the potential's cell as it was.", "In our tests the cohesive energies of 22 transition metals missed by 0.4 eV per atom on average, and a compound carries its elements' errors in proportion.", "Without spin–orbit coupling, which lowers free atoms of Tl, Pb, Bi and Po, the cohesive energy is too high.", "The formation energy is relative to fcc Ag, fcc Pb, rhombohedral Bi and F₂ molecules.", "Our list of phases has no other structure of this formula, so none was compared.", "r²SCAN puts Cu's and Ag's filled d levels too high, so such a compound's gap is typically 1 to 2 eV too narrow, and can close.", "With spin–orbit coupling a gap in r²SCAN is usually too narrow, so it needn't be nearer the real one than the gap without."], "structure": {"cell": {"a": 6.127, "c": 10.254}, "sites": [["Ag", "2c", "1/3", "2/3", 0.25], ["Pb", "2b", 0, 0, 0], ["Bi", "2d", "2/3", "1/3", 0.25], ["F", "12i", 0.0241, 0.3481, 0.6321]], "relaxed_in": "r²SCAN", "before_relaxation": {"source": "a calculated one from the Alexandria database", "space_group": "P-31c", "cell": {"a": 6.182, "c": 10.493}, "sites": [["Ag", "2c", "1/3", "2/3", 0.25], ["Pb", "2b", 0, 0, 0], ["Bi", "2d", "2/3", "1/3", 0.25], ["F", "12i", 0.0278, 0.3484, 0.6322]]}}, "values": {"formation_energy_eV_per_atom": -2.186, "energy_above_hull_meV_per_atom": 102, "cohesive_energy_eV_per_atom": 3.66, "band_gap_eV": 3.65, "gap_is_direct": false, "least_direct_gap_eV": 3.71, "density_g_per_cm3": 6.36, "volume_Å3_per_atom": 18.52, "magnetic_order": "none", "formation_energy_with_spin_orbit_eV_per_atom": -2.077, "band_gap_with_spin_orbit_eV": 3.12, "least_direct_gap_with_spin_orbit_eV": 3.17, "dimensions_of_bonding": 3, "is_polar": false, "nearest_neighbours_Å": {"Bi–F": 2.27, "Ag–F": 2.46, "Pb–F": 2.47}, "neighbours": {"Ag": "6 F at 2.46 Å [AgF₆ octahedron, angles 79 to 98°]", "Pb": "6 F at 2.47 Å [PbF₆ octahedron]", "Bi": "6 F at 2.27 Å [BiF₆ octahedron, angles 84 to 94°]", "F": "1 Bi at 2.27 Å, 1 Ag at 2.46 Å and 1 Pb at 2.47 Å"}, "shortest_distances_of_other_pairs_Å": {"Ag–Bi": 3.54}, "lowest_mixture_of_other_formulas": [{"formula": "Pb4Bi3F17", "space_group": "P1", "share_of_atoms": 0.667, "formation_energy_eV_per_atom": -2.608, "structure_is_by_analogy": true}, {"formula": "AgF", "space_group": "P6_3/mmc", "share_of_atoms": 0.208, "formation_energy_eV_per_atom": -1.159, "structure_is_from": "our own calculations"}, {"formula": "AgBi4F13", "space_group": "I-4", "share_of_atoms": 0.125, "formation_energy_eV_per_atom": -2.462, "structure_is_by_analogy": true}], "energy_above_that_mixture_meV_per_atom": 102}, "notes_on_the_results": {"notes": ["Through its 6 F, Ag shares edges with 3 Bi, and corners with 6 Pb. Through its 6 F, Pb shares corners with 6 Ag and 6 Bi. Through its 6 F, Bi shares edges with 3 Ag, and corners with 6 Pb.", "The AgF in the mixture lies 20 meV per atom below a measured form, which is in space group Fm-3m (COD 9008598).", "No moments survive from a start with parallel spins.", "The band gap is indirect, from a point near k = (0.66, −0.33, 0.39) to M. The least direct gap lies at M. Here k is in the reciprocal axes of the conventional cell."]}, "run_times": {"relaxation_and_ground_state": ["The learned potential PET-MAD, first guess at the structure, which DFT may not use (18 atoms): 13 s on 4 vCPUs (Intel Xeon).", "r²SCAN single point, 3 runs (18 atoms): from 16 s (32 k-points) to 28 s (144 k-points) on 4 vCPUs (Intel Xeon), summing to 63 s.", "r²SCAN relaxation (18 atoms, 48 k-points, 8 steps): 20 s on 16 vCPUs (Intel Xeon).", "r²SCAN single point with band energies, 3 runs (18 atoms, 48 k-points): from 7 s (bands at 35 k-points) to 16 s (bands at 39 k-points) on 16 vCPUs (Intel Xeon), summing to 36 s.", "r²SCAN+SOC single point with band energies, 2 runs (18 atoms, 32 k-points): 15 s (bands at 11 k-points) and 17 s (with a search for the band edges over many further k-points) on 16 vCPUs (Intel Xeon).", "Together these used 29 vCPU-minutes."]}}